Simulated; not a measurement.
{"formula": "Cs(NH3)NH2", "space_group": "Pnma", "property": "point defect", "of": {"defect": "Si on N's site", "site": ["N", "4c", 0.4945, 0.25, 0.7398]}, "method": {"name": "r²SCAN supercell at one k-point, searched from several starting structures in PBEsol, corrected for its size, and set against HSE06's band edges", "program": "VASP 6.6.1, with our DFT code for the band edges and the permittivity, and pydefect 0.10.1 for the correction", "known_error": "Twenty-four acceptors' levels were 0.26 eV from measured ones on average, and mostly too deep; formation energies were 0.5 eV off for Schottky and Frenkel pairs, nearly all in halides, and a like calculation of neutral oxygen vacancies was 0.8 eV off."}, "notes": ["The remaining notes are on the crystal's structure and ground state.", "The gap in r²SCAN is typically 20 to 30% too narrow, by our tests."], "caution": "Some of these results are doubtful; see the notes after them.", "values": {"stable_charges": null, "transition_levels": null, "formation_energy_with_fermi_level_at_valence_band_top_eV": null, "formation_energy_with_fermi_level_in_mid_gap_eV": null}, "structure": {"cell": {"a": 7.167, "b": 5.336, "c": 9.915}, "sites": [["Cs", "4c", 0.2205, 0.25, 0.071], ["N", "4c", 0.1426, 0.25, 0.376], ["N", "4c", 0.4945, 0.25, 0.7398], ["H", "4c", 0.1252, 0.25, 0.4784], ["H", "4c", 0.1362, 0.25, 0.756], ["H", "4c", 0.2849, 0.25, 0.3667], ["H", "8d", 0.0488, 0.5933, 0.2928]], "relaxed_in": "r²SCAN", "starting_structure": "a calculated one from the Materials Project"}, "ground_state": {"method": "r²SCAN", "program": "our DFT code", "energy_above_hull_meV_per_atom": 0, "magnetic_order": "none"}, "notes_on_the_results": {"notes": ["Charges from +3 to −1 were calculated, in a supercell of 128 atoms whose images lie 12.2 Å apart. There, at one mean-value k-point, away from Γ, VASP relaxed 17 defect structures with PBEsol, and then, with r²SCAN, the best at each charge that the defect held. A relaxation stops, often at its first step in the second functional, once it is predicted to gain under 4 meV more in the first or 8 meV in the second, and that gain is counted. One that runs out of steps may have up to 50 meV left. The size correction (after Kumagai and Oba) uses a static permittivity of 5.5 to 9.7 by axis. Of two sites it is on the one that is lowest at a charge of −1, by 0.13 eV in PBEsol. Its other charges were started only there, and on another site its levels may differ.", "The band edges are HSE06's, by our DFT code, 3.9 eV apart. Aligned by the mean electrostatic potential, HSE06's valence-band top lies 0.62 eV below r²SCAN's, and its conduction-band bottom 0.17 eV above r²SCAN's, whose gap is 3.14 eV with the supercell's settings. Unless it is said below, a deep level stays put while those edges move, so its depth changes by that edge's shift.", "The defect's levels aren't settled, since at a charge of +3 and +1 a run didn't finish or didn't settle.", "The study goes on without counting those runs of the defect, so none of the numbers below is settled. As the Fermi level rises through the gap, the defect's charge goes from +3 to +1, then −1. (+3/+1) lies 1.60 eV above the valence-band top and 2.33 eV below the conduction-band bottom. It takes more than one electron at once (negative U), and there the charge +2 lies 0.65 eV higher. (+1/−1) lies 2.80 eV above the valence-band top and 1.13 eV below the conduction-band bottom. It takes more than one electron at once (negative U), and there the charge 0 lies 0.35 eV higher with its electron self-trapped (and its self-interaction taken out). A missing state could only deepen the acceptor level.", "At a charge of −1, it has 3 H at 1.51 Å, where N had 3 H at 1.03 Å, and 2 N atoms have moved 0.9 to 1.0 Å away from the defect's site. At a charge of +1, it has 2 H at 1.49 to 1.54 Å, where N had 3 H at 1.03 Å (of which 1 H is now 3.00 Å away), and lies 0.7 Å off the site, and 2 H atoms have moved 1.6 Å off their sites. At a charge of +3, it has 1 H at 1.52 Å and 2 N at 1.82 Å, where N had 3 H at 1.03 Å (of which 2 H are now 2.66 Å away), and lies 1.0 Å off the site, and 3 H atoms have moved 1.3 to 1.6 Å off their sites.", "Formation energy, not settled: 2.29 eV with the Fermi level in mid-gap (−2.88 eV at the valence-band top and 2.00 eV at the conduction-band bottom), with chemical potentials, counted from the elements at 0 K, of −1.90 eV for Si and −0.85 eV for N, in equilibrium with solid Cs₃(NH₃)₂(NH₂)₃ (structure by analogy), solid Cs₃(NH₃)₄H₃ (structure by analogy) and solid Si₂N₃H from Alexandria. By these energies the crystal can't form from H₂ and N₂ at 1000 K and 1 bar (−0.71 eV for H and −1.03 eV for N), so the growth that needs the least of those gases is taken, whether or not it is the best. Where the energy is below zero, the defect would form until it had moved the Fermi level.", "At a charge of +3, +1 and −1 at least one starting structure didn't settle, or rearranged the whole cell, and is left out.", "These further numbers aren't settled. The distortion that traps the electron costs 0.68 eV, so that its light would peak at 2.47 eV.", "No charge more positive than +3 was calculated, though it may reach one, so a level may be missing, and the formation energy too high. Only the nearest neighbours are listed, so longer bonds may be left out.", "The remaining notes are on the crystal's structure and ground state.", "Learned potentials relaxed some other structures of this formula and put them higher, and DFT didn't calculate them, so one may still be lower."]}, "run_times": {"this_property": ["Our DFT code, r²SCAN single point (32 atoms, 36 k-points): 10 s on 4 vCPUs (Intel Xeon).", "Our DFT code, HSE06 single point with band energies (32 atoms, 18 k-points, bands at 2 k-points): 38 s on 16 vCPUs (AMD EPYC).", "Our DFT code, r²SCAN single point with band energies (32 atoms, 64 k-points, bands at 4 k-points): 4 s on 16 vCPUs (AMD EPYC).", "Our DFT code, r²SCAN DFPT Γ-point phonons, permittivity and Born charges with their ground state (32 atoms, 36 k-points, further k-points of its own for the field's response): 45 s on 16 vCPUs (AMD EPYC).", "pydefect, finite-size charge corrections, 22 runs: 2 to 4 s each on 4 vCPUs, summing to 53 s.", "Its runs, timed or not, include those on the perfect crystal, and any on an element, but not those behind its hull of competing phases."]}}